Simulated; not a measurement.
{"formula": "Mg6Pd", "space_group": "Cmcm", "property": "optical response and colour of a metal", "method": {"name": "r²SCAN", "program": "dft", "known_error": "In our tests on 21 metals, its reflectance near 633 nm missed the measured one by 4 percentage points in the median, but by 19 to 28 in copper, TiN and AuAl₂, and in an earlier test by 38 in VN."}, "notes": ["The spectrum is that of independent particles, without local fields or spin–orbit coupling. The free electrons' damping isn't calculated, but taken as 0.1 eV. The transitions between bands are smeared by 0.1 eV, and their lifetimes, which would smooth peaks and dips, are left out.", "A reflectance is a flat surface's at normal incidence, and the colour is that of its mirror reflection in daylight. They and ε are means over polarisations. The film is free-standing and has that mean ε, and the sunlight is AM1.5G. The sphere is far smaller than the wavelength, and a value for a range is a mean over photon energy.", "The lowest plasmon is taken as the first energy at which ε₁ rises through zero with an ε₂ under 2, or under 5 if that zero is sharp. The strongest peak of energy loss can lie far higher. Over 8 eV ε₁ often grazes zero, so the plasmon can be many eV wide, and another zero could have counted. Its energy hasn't been tested against measurement."], "structure": {"cell": {"a": 8.455, "b": 7.361, "c": 9.305}, "sites": [["Mg", "8e", 0.1752, 0, 0], ["Mg", "8f", 0, 0.3372, 0.0872], ["Mg", "8g", 0.1829, 0.7083, 0.25], ["Pd", "4c", 0, 0.0319, 0.25]], "relaxed_in": "r²SCAN", "starting_structure": "a calculated one from the Alexandria database"}, "values": {"unscreened_plasma_energy_of_free_electrons_eV": 5.74, "least_unscreened_plasma_energy_over_polarisations_eV": 4.89, "polarisation_of_plasmon_and_onset": "along c", "lowest_plasmon_eV": 10.98, "interband_onset_eV": null, "reflectance_percent": {"450 nm": 81, "550 nm": 82, "633 nm": 82, "650 nm": 82}, "permittivity_at_633_nm": {"ε1": -24, "ε2": 15}, "interband_ε2": {"0.5 eV": 84, "0.75 eV": 82, "1 eV": 52, "1.25 eV": 38, "1.5 eV": 26, "2 eV": 13, "3 eV": 4.4, "5 eV": 1.7}, "plasmonic_quality_−ε1/ε2_at_633_nm": 1.6, "colour_CIELAB": {"L*": 93, "a*": 0, "b*": 1, "C*": 1}, "sunlight_absorbed_by_an_opaque_piece_percent": 18, "daylight_through_a_10_nm_film_percent": 25, "width_of_hyperbolic_range_eV": 0.0, "absorption_of_a_small_sphere_in_water_um2_per_um3": {"400 to 700 nm": 11, "700 to 1350 nm": 2.2}, "mean_interband_ε2_from_800_to_2500_nm": 55}, "ground_state": {"method": "r²SCAN", "program": "dft", "energy_above_hull_meV_per_atom": 6, "magnetic_order": "none"}, "notes_on_the_results": {"notes": ["The free electrons' plasma energy is 5.74 eV (5.9 along a, 4.9 along b and 6.4 along c). The plasmon is given for light polarised along c, where the crystal conducts best. With the transitions between bands, the lowest plasmon lies at 10.98 eV, where that polarisation's ε₁ rises through zero and ε₂, with the free electrons' part, is 0.43.", "For light polarised along c, the ε₂ of the transitions between bands is already over 1 at 0.3 eV, the lowest energy that is looked at, so no onset is given. A clear window, in which it stays under 1 just above the plasmon, is looked for only where the plasmon lies under 5 eV.", "At 633 nm, depending on the polarisation, it reflects 80% along a, 80% along b and 86% along c, a contrast of 6 points.", "The absorption of a small sphere of it in water has no strong, clear peak between 0.5 and 5 eV, but rises to 319 μm² per μm³ by 5 eV. The sphere's plasmon needs ε₁ near −3.5 and a small ε₂."]}, "run_times": {"this_property": ["r²SCAN single point with independent-particle optics (14 atoms, 216 k-points, 173 bands, k·p interpolation between the k-points): 2.8 min on 4 vCPUs (AMD EPYC)."]}}